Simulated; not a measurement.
{"formula": "HfGe", "space_group": "Cmcm", "property": "plasma frequency and Fermi velocity", "method": {"name": "r²SCAN", "program": "The DFT code and BoltzTraP2 26.3.1", "known_error": "In our tests on 28 metals, its plasma frequencies missed the measured ones by 13% in the median and were mostly too high, most of all in the magnets Fe and FeSn, at 1.7 and 2.6 times the measured."}, "notes": ["BoltzTraP2 interpolated the bands from 3220 irreducible k-points. The sums over the Fermi surface are at 300 K, without spin–orbit coupling. The plasma frequency is Drude's, unscreened. All electrons are taken to have one mean free path λ, which isn't calculated. Correlations that make electrons heavier are left out."], "caution": "The crystal's structure or ground state is in some doubt; see the notes after the results.", "structure": {"cell": {"a": 3.747, "b": 10.025, "c": 3.858}, "sites": [["Hf", "4c", 0, 0.1428, 0.25], ["Ge", "4c", 0, 0.4108, 0.25]], "relaxed_in": "r²SCAN", "starting_structure": "a calculated one from the Alexandria database"}, "values": {"plasma_frequency_eV": 3.77, "rms_fermi_velocity_1e5_m_per_s": 5.78, "resistivity_times_mean_free_path_1e-16_ohm_m2": 21.3, "lowest_plasma_frequency_eV": 3.39, "highest_plasma_frequency_eV": 4.07, "resistivity_times_mean_free_path_along_best_axis_1e-16_ohm_m2": 19.1, "resistivity_times_mean_free_path_along_worst_axis_1e-16_ohm_m2": 27.0}, "ground_state": {"method": "r²SCAN", "program": "dft", "energy_above_hull_meV_per_atom": 23, "magnetic_order": "none"}, "notes_on_the_results": {"notes": ["The plasma frequency is 4.07 eV along c, 3.82 along a and 3.39 along b, with a root mean square of 3.77. On their own k-mesh, these sums have 0.29 states per eV and atom at the Fermi level.", "The resistivity times λ is 19.1 × 10⁻¹⁶ Ω m² along a, 19.4 along c and 27.0 along b, with a harmonic mean of 21.3.", "The remaining notes are on the crystal's structure and ground state.", "Another structure of this formula, one built by analogy with a form of ZrGe, in space group Pnma, lies 21 meV per atom below the crystal."]}, "run_times": {"this_property": ["r²SCAN single point with band energies, 5 runs (4 atoms, 672 k-points): from 13 s (bands at 475 k-points) to 18 s (bands at 170 k-points) on 4 vCPUs (AMD EPYC), summing to 81 s.", "r²SCAN single point with band energies, 2 runs (4 atoms, 672 k-points): 10 s (bands at 1,156 k-points) and 18 s (bands at 3,220 k-points) on 16 vCPUs (AMD EPYC).", "BoltzTraP2, band interpolation and Boltzmann transport, 3 runs (4 atoms, 4 bands): from 8 s (170 irreducible k-points) to 12 s (1,156 irreducible k-points) on 4 vCPUs (AMD EPYC), summing to 30 s.", "BoltzTraP2, band interpolation and Boltzmann transport (4 atoms, 4 bands, 3,220 irreducible k-points): 33 s on 32 vCPUs (AMD EPYC).", "Together these used 32 vCPU-minutes."]}}